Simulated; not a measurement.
{"material": "I4/mmm TiGa₃(001) on Pnma TiSi(110)", "family": "joints between two conductors", "design": {"substrate": "TiSi", "film": "TiGa3", "fit": 1}, "method": "One abrupt interface between two stoichiometric slabs in vacuum, at 0 K, with the film strained to the substrate. Indices are on the axes of each space group's standard setting. Each crystal was relaxed beforehand in r²SCAN+rVV10 in VASP. The learned potential PET-MAD ranked its faces and endings, and with D3 chose the arrangement, and but for magnetic metals and some other magnets set the film's thinning and inner displacements and each slab's far face, which DFT holds as they are. r²SCAN+rVV10 in our DFT code (PAW, 480 eV, dipole correction) relaxed up to 6 Å on each side of the interface, and the same atoms of each slab alone, for up to three pairs of endings. The values are those of the pair with the highest work of separation less the cost of its two cuts, which is the potential's less what the bare slabs gain in DFT.", "check_against_measurements": {"summary": "The works were compared with published values for 30 pairs. The 6 pairs of solid elements, whose values rest on estimated surface energies, were 0.27 J/m² off (root mean square), but the 24 of a metal on a carbide, nitride or boride, mostly measured as liquid drops and then raised by 28% (the median by which the solid metals' calculated surface energies exceed their liquids' measured surface tensions), were 1.3 J/m² too high on average, and their differences hardly beat predicting none (1.15 against 1.26 J/m²). The work functions of 41 faces, nearly all of elements, were 0.31 eV off, and 0.11 eV too low on average. Works between other compounds, and the distance, are unchecked. About a fifth of the library was added after this comparison: most of its magnets, ordered alloys and semimetals, every crystal of over 24 atoms, and those with Pr, Nd or a noble gas.", "properties": {"work of separation": {"bar": "missed, with an error in a change of 1.18 J/m², against a bar of 0.45 and 1.44 for predicting no change", "least_change_taken_as_resolved": "1.45 J/m²"}, "contact potential": {"bar": "missed, with an error in a change of 0.41 eV, against a bar of 0.30 and 0.82 for predicting no change", "least_change_taken_as_resolved": "0.45 eV"}}}, "warnings": ["Nothing tests how far the two crystals would react in time, or whether this interface could be grown. Other faces, endings or oxygen contents can give very different values."], "substrate": {"formula": "TiSi", "space_group": "Pnma", "lattice_lengths_A": [6.5, 3.627, 4.988], "face": "(110)", "cells_in_the_ending": 1, "outer_planes_before_relaxing": "Ti, Si₂ at 0.6 Å, Ti at 1.1 Å, Ti at 1.6 Å", "on_the_relaxed_bare_face": "each element's outermost atom lies at a depth of 0.0 Å for Ti and 0.1 Å for Si", "bare_work_function_eV": 4.11}, "film": {"formula": "TiGa3", "space_group": "I4/mmm", "lattice_lengths_A": [3.751, 3.751, 8.709], "face": "(001)", "cells_in_the_ending": 1, "outer_planes_before_relaxing": "TiGa, Ga₂ at 2.2 Å", "on_the_relaxed_bare_face": "each element's outermost atom lies at a depth of 0.0 Å for Ga and 0.4 Å for Ti", "note": "The lattice lengths are the unstrained crystal's, and the bare levels the strained film's.", "bare_work_function_eV": 4.37}, "fit": "8 cells of TiGa₃(001) on 3 of TiSi(110), with [100] along [1-10], in 111.4 Å² and 192 atoms; the film is strained by −0.3% and −0.8% in the plane and +0.5% along its normal", "values": {"work_of_separation_J_per_m2": 2.6, "shortest_distance_across_A": 2.42, "contact_potential_eV": 0.26}, "standard_errors": {"work_of_separation_J_per_m2": 0.01, "contact_potential_eV": 0.13, "shortest_distance_across_A": 0.02}, "definitions": {"work_of_separation_J_per_m2": "The energy to part the interface into two relaxed slabs, with the film still strained.", "shortest_distance_across_A": "The shortest distance between an atom of the substrate and one of the film.", "contact_potential_eV": "The film's work function less the substrate's, on the bare faces that join.", "standard_errors": "Rough allowances for tied endings, a field in a slab, charge in r²SCAN's bands or a semimetal's gap on the k-mesh. They aren't statistical, and leave out the method's own error."}, "search": ["the learned potential PET-MAD, with D3's dispersion, relaxed 32 placings of 4 pairs of endings, and has a work of separation of 3.01 J/m² for this one", "TiSi ends, before relaxing and in one cell of its face, in Ti, Si₂ at 0.6 Å, Ti at 1.1 Å, Ti at 1.6 Å", "TiGa₃ ends, before relaxing and in one cell of its face, in TiGa, Ga₂ at 2.2 Å"], "other_endings": ["in the same DFT with TiSi ending in Si, Ti at 0.4 Å, Ti at 0.9 Å, Si₂ at 1.4 Å (the cut goes through a plane of Si₂, and leaves it partly filled, with Si), which ranks 0.09 J/m² behind: contact potential −0.01 eV and work of separation 2.57 J/m², with a bare work function of 4.38 eV for TiSi and Ga–Si nearest across (its joined cell's furthest atom, of Ga, moved 0.98 Å)", "in the same DFT with TiGa₃ ending in Ga₂, TiGa at 2.2 Å, which ranks 0.37 J/m² behind: contact potential +0.44 eV and work of separation 2.26 J/m², with a bare work function of 4.55 eV for TiGa₃ and Ga–Si nearest across (its joined cell's furthest atom, of Ga, moved 0.60 Å)", "another pair of endings ties with the first, in this ranking or in the potential's alone, so its values could have come first"], "bonding": "shortest distance across 2.42 Å (Ti–Si, the film's atom first); contacts within 1.17 times their covalent radii and 0.7 Å of both atoms' shortest: Ti–Si 9.0 per nm² at 2.42–3.17 Å, Ga–Si 5.4 per nm² at 2.50–2.71 Å, Ga–Ti 11.7 per nm² at 2.56–3.09 Å, Ti–Ti 6.3 per nm² at 2.68–3.20 Å", "structure": {"cell_A": [[0.0, 7.443, 0.0], [-14.964, 0.0, 0.0], [0.0, 0.0, 38.4]], "symbols": "Ti Si Si Ti Ti Si Si Ti Ti Si Si Ti Ti Si Si Ti Ti Si Si Ti Ti Si Si Ti Ti Si Si Ti Ti Si Si Ti Ti Si Si Ti Ti Si Si Ti Ti Si Si Ti Ti Si Si Ti Ti Si Si Ti Ti Si Si Ti Ti Si Si Ti Ti Si Si Ti Ti Si Si Ti Ti Si Si Ti Ti Si Si Ti Ti Si Si Ti Ti Si Si Ti Ti Si Si Ti Ti Si Si Ti Ti Si Si Ti Ga Ga Ti Ga Ga Ga Ti Ga Ga Ga Ti Ga Ga Ga Ti Ga Ga Ga Ti Ga Ga Ga Ti Ga Ga Ga Ti Ga Ga Ga Ti Ga Ga Ga Ti Ga Ga Ga Ti Ga Ga Ga Ti Ga Ga Ga Ti Ga Ga Ga Ti Ga Ga Ga Ti Ga Ga Ga Ti Ga Ga Ga Ti Ga Ga Ga Ti Ga Ga Ga Ti Ga Ga Ga Ti Ga Ga Ga Ti Ga Ga Ga Ti Ga Ga Ga Ti Ga Ga Ga Ti Ga Ga Ga Ti Ga", "substrate_atoms": 96, "positions_from_the_learned_potential_A": [[-8.03, 5.65, 6.96], [-5.54, 4.84, 7.03], [-8.19, 0.67, 7.26], [-5.61, 7.33, 7.91], [-9.34, 2.79, 8.34], [-6.79, 2.09, 8.51], [-9.29, 5.23, 9.02], [-6.86, 4.49, 9.4], [-8.13, 7.37, 9.84], [-5.73, 6.61, 10.3], [-8.17, 2.36, 10.54], [-5.62, 1.62, 10.94], [-9.34, 4.47, 11.45], [-6.76, 3.74, 11.85], [-9.25, 6.94, 12.12], [-6.84, 6.19, 12.53], [-8.12, 1.63, 13.0], [-5.71, 0.87, 13.43], [-8.19, 4.1, 13.69], [-5.63, 3.32, 14.1], [-9.34, 6.2, 14.59], [-6.76, 5.45, 15.04], [-9.24, 1.23, 15.2], [-6.85, 0.46, 15.74], [-8.1, 3.34, 16.07], [-5.64, 2.63, 16.55], [-8.18, 5.77, 16.96], [-5.67, 5.08, 17.4], [-9.36, 0.56, 17.53], [-6.94, 7.27, 18.34], [-9.3, 3.06, 18.3], [-6.9, 2.32, 18.63], [-3.04, 5.65, 6.96], [-0.55, 4.84, 7.03], [-3.21, 0.67, 7.26], [-0.62, 7.33, 7.91], [-4.35, 2.79, 8.34], [-1.81, 2.09, 8.51], [-4.31, 5.23, 9.02], [-1.87, 4.49, 9.4], [-3.14, 7.37, 9.84], [-0.75, 6.61, 10.3], [-3.18, 2.36, 10.54], [-0.63, 1.62, 10.94], [-4.35, 4.47, 11.45], [-1.77, 3.74, 11.85], [-4.27, 6.94, 12.12], [-1.85, 6.19, 12.53], [-3.13, 1.63, 13.0], [-0.71, 0.87, 13.42], [-3.23, 4.07, 13.68], [-0.63, 3.32, 14.07], [-4.36, 6.18, 14.58], [-1.8, 5.45, 14.94], [-4.27, 1.16, 15.31], [-1.85, 0.42, 15.69], [-3.09, 3.29, 16.08], [-0.66, 2.56, 16.49], [-3.25, 5.69, 16.88], [-0.66, 4.98, 17.08], [-4.38, 0.46, 17.83], [-1.78, 6.99, 18.11], [-4.15, 3.21, 18.47], [-1.89, 1.97, 18.5], [-13.02, 5.65, 6.96], [-10.52, 4.84, 7.03], [-13.18, 0.67, 7.26], [-10.6, 7.33, 7.91], [-14.33, 2.79, 8.34], [-11.78, 2.09, 8.51], [-14.28, 5.23, 9.02], [-11.85, 4.49, 9.4], [-13.11, 7.37, 9.84], [-10.72, 6.61, 10.3], [-13.16, 2.36, 10.54], [-10.61, 1.62, 10.94], [-14.33, 4.47, 11.45], [-11.75, 3.74, 11.85], [-14.24, 6.94, 12.12], [-11.83, 6.19, 12.53], [-13.11, 1.63, 13.0], [-10.71, 0.87, 13.41], [-13.18, 4.08, 13.7], [-10.6, 3.35, 14.06], [-14.32, 6.18, 14.59], [-11.78, 5.46, 15.0], [-14.21, 1.17, 15.28], [-11.81, 0.44, 15.75], [-13.11, 3.35, 16.12], [-10.69, 2.64, 16.47], [-13.16, 5.75, 17.0], [-10.6, 5.08, 17.23], [-14.33, 0.46, 17.82], [-11.7, 7.22, 18.39], [-14.37, 3.2, 18.52], [-11.85, 2.32, 18.65], [-9.33, 1.77, 31.42], [-11.2, 3.64, 31.44], [-9.33, 3.63, 29.18], [-11.2, 1.77, 29.3], [-11.2, 3.63, 27.07], [-9.33, 1.77, 27.07], [-11.18, 1.76, 24.94], [-9.32, 3.66, 24.92], [-9.33, 1.77, 22.88], [-11.22, 3.71, 22.82], [-13.01, 7.35, 20.67], [-11.16, 1.71, 21.03], [-5.59, 1.77, 31.42], [-7.46, 3.64, 31.44], [-5.59, 3.63, 29.18], [-7.46, 1.77, 29.3], [-7.46, 3.63, 27.07], [-5.59, 1.77, 27.07], [-7.46, 1.76, 24.91], [-5.58, 3.64, 24.89], [-5.5, 1.78, 22.77], [-7.44, 3.74, 22.75], [-9.36, 7.19, 20.32], [-7.5, 1.73, 21.02], [-1.85, 1.77, 31.42], [-3.72, 3.64, 31.44], [-1.85, 3.63, 29.18], [-3.72, 1.77, 29.3], [-3.72, 3.63, 27.07], [-1.85, 1.77, 27.07], [-3.72, 1.77, 24.9], [-1.86, 3.64, 24.85], [-1.84, 1.78, 22.72], [-3.66, 3.64, 22.67], [-5.67, 7.28, 20.55], [-3.72, 1.69, 20.45], [-13.07, 1.77, 31.42], [-14.94, 3.64, 31.44], [-13.07, 3.63, 29.18], [-14.94, 1.77, 29.3], [-14.94, 3.63, 27.07], [-13.07, 1.77, 27.07], [-14.96, 1.77, 24.93], [-13.08, 3.64, 24.92], [-13.14, 1.76, 22.85], [-0.01, 3.63, 22.75], [-1.82, 7.3, 20.58], [-14.92, 1.68, 20.42], [-9.33, 5.5, 31.42], [-11.2, 7.36, 31.44], [-9.33, 7.35, 29.18], [-11.2, 5.49, 29.3], [-11.2, 7.36, 27.07], [-9.33, 5.5, 27.07], [-11.2, 5.5, 24.92], [-9.32, 7.33, 24.91], [-9.34, 5.5, 22.63], [-11.21, 7.25, 22.77], [-13.12, 3.58, 20.81], [-11.37, 5.28, 19.98], [-5.59, 5.5, 31.42], [-7.46, 7.36, 31.44], [-5.59, 7.35, 29.18], [-7.46, 5.49, 29.3], [-7.46, 7.36, 27.07], [-5.59, 5.5, 27.07], [-7.44, 5.5, 24.89], [-5.58, 7.34, 24.87], [-5.51, 5.49, 22.64], [-7.44, 7.22, 22.71], [-9.4, 3.63, 20.66], [-7.46, 5.19, 19.73], [-1.85, 5.5, 31.42], [-3.72, 7.36, 31.44], [-1.85, 7.35, 29.18], [-3.72, 5.49, 29.3], [-3.72, 7.36, 27.07], [-1.85, 5.5, 27.07], [-3.71, 5.49, 24.89], [-1.85, 7.35, 24.83], [-1.83, 5.49, 22.64], [-3.71, 7.34, 22.67], [-5.53, 3.65, 20.64], [-3.77, 5.61, 19.67], [-13.07, 5.5, 31.42], [-14.94, 7.36, 31.44], [-13.07, 7.35, 29.18], [-14.94, 5.49, 29.3], [-14.94, 7.36, 27.07], [-13.07, 5.5, 27.07], [-14.96, 5.49, 24.93], [-13.08, 7.35, 24.91], [-13.12, 5.5, 22.74], [-14.94, 7.34, 22.72], [-1.75, 3.75, 20.53], [-14.7, 5.63, 19.62]], "relaxed_positions_A": [[-8.03, 5.65, 6.96], [-5.54, 4.84, 7.03], [-8.19, 0.67, 7.26], [-5.61, 7.33, 7.91], [-9.34, 2.79, 8.34], [-6.79, 2.09, 8.51], [-9.29, 5.23, 9.02], [-6.86, 4.49, 9.4], [-8.13, 7.37, 9.84], [-5.73, 6.61, 10.3], [-8.17, 2.36, 10.54], [-5.62, 1.62, 10.94], [-9.34, 4.47, 11.45], [-6.76, 3.74, 11.85], [-9.25, 6.94, 12.12], [-6.84, 6.19, 12.53], [-8.12, 1.63, 13.0], [-5.7, 0.87, 13.44], [-8.19, 4.12, 13.7], [-5.63, 3.34, 14.11], [-9.34, 6.23, 14.6], [-6.76, 5.48, 15.05], [-9.24, 1.27, 15.22], [-6.85, 0.5, 15.75], [-8.08, 3.38, 16.1], [-5.63, 2.67, 16.58], [-8.18, 5.81, 16.98], [-5.66, 5.14, 17.44], [-9.36, 0.61, 17.57], [-6.94, 7.31, 18.35], [-9.27, 3.13, 18.32], [-6.87, 2.37, 18.68], [-3.04, 5.65, 6.96], [-0.55, 4.84, 7.03], [-3.21, 0.67, 7.26], [-0.62, 7.33, 7.91], [-4.35, 2.79, 8.34], [-1.81, 2.09, 8.51], [-4.31, 5.23, 9.02], [-1.87, 4.49, 9.4], [-3.14, 7.37, 9.84], [-0.75, 6.61, 10.3], [-3.18, 2.36, 10.54], [-0.63, 1.62, 10.94], [-4.35, 4.47, 11.45], [-1.77, 3.74, 11.85], [-4.27, 6.94, 12.12], [-1.85, 6.19, 12.53], [-3.13, 1.63, 13.0], [-0.7, 0.87, 13.42], [-3.22, 4.08, 13.69], [-0.63, 3.33, 14.1], [-4.36, 6.22, 14.6], [-1.81, 5.47, 14.96], [-4.26, 1.21, 15.32], [-1.85, 0.47, 15.7], [-3.09, 3.33, 16.12], [-0.65, 2.59, 16.53], [-3.25, 5.74, 16.9], [-0.65, 5.02, 17.12], [-4.37, 0.52, 17.85], [-1.78, 7.03, 18.14], [-4.14, 3.27, 18.52], [-1.88, 2.0, 18.54], [-13.02, 5.65, 6.96], [-10.52, 4.84, 7.03], [-13.18, 0.67, 7.26], [-10.6, 7.33, 7.91], [-14.33, 2.79, 8.34], [-11.78, 2.09, 8.51], [-14.28, 5.23, 9.02], [-11.85, 4.49, 9.4], [-13.11, 7.37, 9.84], [-10.72, 6.61, 10.3], [-13.16, 2.36, 10.54], [-10.61, 1.62, 10.94], [-14.33, 4.47, 11.45], [-11.75, 3.74, 11.85], [-14.24, 6.94, 12.12], [-11.83, 6.19, 12.53], [-13.11, 1.63, 13.0], [-10.7, 0.87, 13.42], [-13.18, 4.1, 13.71], [-10.61, 3.37, 14.09], [-14.33, 6.21, 14.6], [-11.78, 5.48, 15.03], [-14.2, 1.21, 15.3], [-11.8, 0.48, 15.77], [-13.11, 3.39, 16.17], [-10.69, 2.68, 16.51], [-13.16, 5.8, 17.01], [-10.6, 5.14, 17.26], [-14.33, 0.5, 17.84], [-11.68, 7.23, 18.42], [-14.37, 3.28, 18.58], [-11.82, 2.33, 18.71], [-9.33, 1.79, 31.52], [-11.2, 3.65, 31.53], [-9.33, 3.64, 29.27], [-11.2, 1.78, 29.39], [-11.2, 3.65, 27.17], [-9.33, 1.79, 27.17], [-11.18, 1.77, 25.03], [-9.32, 3.67, 24.97], [-9.32, 1.81, 22.95], [-11.22, 3.73, 22.87], [-13.01, 7.4, 20.71], [-11.14, 1.72, 21.1], [-5.59, 1.79, 31.52], [-7.46, 3.65, 31.53], [-5.59, 3.64, 29.27], [-7.46, 1.78, 29.39], [-7.46, 3.65, 27.17], [-5.59, 1.79, 27.17], [-7.46, 1.78, 24.99], [-5.58, 3.65, 24.93], [-5.5, 1.79, 22.82], [-7.44, 3.77, 22.79], [-9.37, 7.19, 20.31], [-7.52, 1.77, 21.08], [-1.85, 1.79, 31.52], [-3.72, 3.65, 31.53], [-1.85, 3.64, 29.27], [-3.71, 1.78, 29.39], [-3.72, 3.65, 27.17], [-1.85, 1.79, 27.17], [-3.72, 1.79, 24.97], [-1.86, 3.65, 24.91], [-1.84, 1.77, 22.78], [-3.66, 3.66, 22.7], [-5.7, 7.32, 20.58], [-3.74, 1.7, 20.47], [-13.07, 1.79, 31.52], [-14.94, 3.65, 31.53], [-13.07, 3.64, 29.27], [-14.94, 1.78, 29.39], [-14.94, 3.65, 27.17], [-13.07, 1.79, 27.17], [-14.95, 1.79, 24.99], [-13.08, 3.65, 24.98], [-13.13, 1.77, 22.91], [-0.0, 3.65, 22.77], [-1.82, 7.33, 20.61], [-14.91, 1.7, 20.43], [-9.33, 5.51, 31.52], [-11.2, 7.37, 31.53], [-9.33, 7.36, 29.27], [-11.2, 5.5, 29.39], [-11.2, 7.37, 27.17], [-9.33, 5.51, 27.17], [-11.2, 5.51, 24.98], [-9.31, 7.34, 24.93], [-9.34, 5.52, 22.67], [-11.22, 7.25, 22.82], [-13.08, 3.57, 20.86], [-11.38, 5.32, 20.06], [-5.59, 5.51, 31.52], [-7.46, 7.37, 31.53], [-5.59, 7.36, 29.27], [-7.46, 5.5, 29.39], [-7.46, 7.37, 27.17], [-5.59, 5.51, 27.17], [-7.44, 5.51, 24.95], [-5.58, 7.36, 24.92], [-5.51, 5.51, 22.68], [-7.44, 7.25, 22.75], [-9.43, 3.65, 20.68], [-7.46, 5.21, 19.77], [-1.85, 5.51, 31.52], [-3.72, 7.37, 31.53], [-1.85, 7.36, 29.27], [-3.71, 5.5, 29.39], [-3.72, 7.37, 27.17], [-1.85, 5.51, 27.17], [-3.71, 5.51, 24.95], [-1.86, 7.37, 24.92], [-1.82, 5.52, 22.69], [-3.7, 7.35, 22.7], [-5.52, 3.68, 20.68], [-3.79, 5.67, 19.74], [-13.07, 5.51, 31.52], [-14.94, 7.37, 31.53], [-13.07, 7.36, 29.27], [-14.94, 5.5, 29.39], [-14.94, 7.37, 27.17], [-13.07, 5.51, 27.17], [-14.96, 5.51, 24.99], [-13.08, 7.36, 24.97], [-13.14, 5.51, 22.77], [-14.94, 7.36, 22.75], [-1.75, 3.77, 20.55], [-14.67, 5.64, 19.69]], "largest_force_eV_per_A": 0.025}, "run_times": ["structure search with the learned potential PET-MAD and D3 (192 atoms): 311 s on 16 vCPUs (AMD EPYC).", "r²SCAN+rVV10 relaxation of a slab in our DFT code, 7 runs (96 to 192 atoms): 91 to 576 s each on 16 vCPUs (AMD EPYC, Intel Xeon).", "r²SCAN+rVV10 single point of a slab in our DFT code, 7 runs (96 to 192 atoms): 38 to 475 s each on 16 vCPUs (AMD EPYC, Intel Xeon)."]}